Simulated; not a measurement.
{"property": "core-level binding energies and their shifts (XPS)", "molecule": "Hhfac", "molecule_name": "hexafluoroacetylacetone (enol)", "structure_from": "One conformer of a single free molecule, which r²SCAN+rVV10 in our DFT code relaxed from the learned potential OrbMol's. Some such vapours are largely dimers, and some of these compounds may never have been made.", "series": ["Core levels of the β-diketones, as free molecules, changing the end groups"], "definition": "A binding energy is the energy that takes one electron out of that atom's core shell, with the other electrons relaxed and the nuclei held, as in the main line of an X-ray photoelectron spectrum (XPS). It counts from the vacuum level. A shift is this line less the other, so that a positive one is a higher binding energy. Its initial-state part is the change in the depth of the shell's Kohn–Sham level without a hole, and its final-state part is the rest, which is negative where the hole is better screened. Satellites, multiplets and vibrations are left out.", "method": "Plane-wave PAW DFT in VASP 6.6.1, in r²SCAN, HSE06, RPBE and PBEsol, all on that one structure, with a cutoff of 450 eV, real-space projectors, Gaussian smearing of 0.05 eV and a cube 17 Å wide, with the Coulomb kernel cut off. The PAW files are O, C, F and H. Each energy is the difference of two self-consistent total energies, with and without the hole (ΔSCF). The hole is spherical and has no spin, and the rest of the core is frozen. The runs have no spin. The electron leaves the molecule. With a hole the bands' fillings are held, with few or no empty bands, so VASP's warnings of too few bands and of their order are expected. The energy is minimised until a step gains under 3 meV, or for at most 40 steps (twice, if those still gain over 30), in PBEsol from the ground state's orbitals, and then in each other functional from the last one's. That aims at the state which grows out of the ground state, though where the hole pulls an empty level down, electrons can drift into it. Charges are Bader's, from critic2, and count the hole's own. They're only a rough guide to a shift, since a hole makes its atom's basin swell, and the border between two atoms of one element moves easily.", "scale": "The calculation gives only differences, so each functional is made to match one measured line of each element, which no shift depends on: O 1s at 539.9 eV in H2O gas (as given by Ozaki et al., 2016); C 1s at 290.84 eV in CH4 gas (as given by Wang and Chong, 2025); F 1s at 694.31 eV in HF gas (as given by Beach, 1985).", "known_errors": "Our lab check was on free molecules. r²SCAN missed 90 measured shifts between two gases or two atoms of one by 0.14 eV on average, or 7% of their mean size (HSE06 by 0.16 eV, RPBE by 0.21 eV and PBEsol by 0.17 eV), and by 0.8 at most, and had the right sign in 86 of the 86 of 0.2 eV or more. That met our own marks. On the molecules by which we chose the PAW files, r²SCAN's shifts differed on average from those of all-electron PySCF, whose whole core relaxes, by 0.03 eV for O (2%; 8 molecules; 0.05 eV in the final-state part alone), 0.05 eV for C (1%; 10 molecules; 0.03 eV in the final-state part alone) and 0.03 eV for F (3%; 8 molecules; 0.01 eV in the final-state part alone). A line also depends on its structure: bonds 0.02 Å shorter moved one molecule's Hf 4f by 0.22 eV.", "lines": [{"line": "O 1s", "atom": "O1", "which_is": "O bonded to C", "atoms_like_it_with_itself": 1, "bond_lengths_ang": {"C": [1.23]}, "hydrogen_bonds": ["accepted from O, 1.60 Å from the H"], "binding_energy_eV": {"r²SCAN": 538.9, "HSE06": 538.91, "RPBE": 538.7, "PBEsol": 538.94}, "shifts": [{"from": "free H2O's O bonded to 2 H", "eV": {"r²SCAN": -0.99, "HSE06": -0.99, "RPBE": -1.2, "PBEsol": -0.96}, "initial-state_part_in_r²SCAN_eV": 1.29, "final-state_part_in_r²SCAN_eV": -2.28}], "in_r²SCAN": {"bader_charge_without_and_with_the_hole_e": [-1.13, -0.67]}}, {"line": "C 1s", "atom": "C2", "which_is": "C bonded to O and 2 C", "atoms_like_it_with_itself": 1, "bond_lengths_ang": {"O": [1.23], "C": [1.43, 1.54]}, "binding_energy_eV": {"r²SCAN": 294.47, "HSE06": 294.73, "RPBE": 294.11, "PBEsol": 294.36}, "shifts": [{"from": "free CH4's C bonded to 4 H", "eV": {"r²SCAN": 3.63, "HSE06": 3.89, "RPBE": 3.27, "PBEsol": 3.52}, "initial-state_part_in_r²SCAN_eV": 4.62, "final-state_part_in_r²SCAN_eV": -0.99}], "in_r²SCAN": {"bader_charge_without_and_with_the_hole_e": [0.9, -0.17]}}, {"line": "C 1s", "atom": "C3", "which_is": "C bonded to H and 2 C", "atoms_like_it_with_itself": 1, "bond_lengths_ang": {"H": [1.08], "C": [1.36, 1.43]}, "binding_energy_eV": {"r²SCAN": 291.79, "HSE06": 291.83, "RPBE": 291.58, "PBEsol": 291.81}, "shifts": [{"from": "free CH4's C bonded to 4 H", "eV": {"r²SCAN": 0.95, "HSE06": 0.99, "RPBE": 0.74, "PBEsol": 0.97}, "initial-state_part_in_r²SCAN_eV": 2.1, "final-state_part_in_r²SCAN_eV": -1.15}], "in_r²SCAN": {"bader_charge_without_and_with_the_hole_e": [0.09, -1.26]}}, {"line": "C 1s", "atom": "C4", "which_is": "C bonded to O and 2 C", "atoms_like_it_with_itself": 1, "bond_lengths_ang": {"O": [1.31], "C": [1.36, 1.52]}, "binding_energy_eV": {"r²SCAN": 294.33, "HSE06": 294.48, "RPBE": 294.0, "PBEsol": 294.26}, "shifts": [{"from": "free CH4's C bonded to 4 H", "eV": {"r²SCAN": 3.49, "HSE06": 3.64, "RPBE": 3.16, "PBEsol": 3.42}, "initial-state_part_in_r²SCAN_eV": 4.65, "final-state_part_in_r²SCAN_eV": -1.16}], "in_r²SCAN": {"bader_charge_without_and_with_the_hole_e": [0.69, -0.42]}}, {"line": "O 1s", "atom": "O5", "which_is": "O bonded to H and C", "atoms_like_it_with_itself": 1, "bond_lengths_ang": {"H": [1.01], "C": [1.31]}, "hydrogen_bonds": ["donated to O, 1.60 Å from the H"], "binding_energy_eV": {"r²SCAN": 540.43, "HSE06": 540.41, "RPBE": 540.22, "PBEsol": 540.4}, "shifts": [{"from": "free H2O's O bonded to 2 H", "eV": {"r²SCAN": 0.53, "HSE06": 0.51, "RPBE": 0.32, "PBEsol": 0.5}, "initial-state_part_in_r²SCAN_eV": 2.29, "final-state_part_in_r²SCAN_eV": -1.76}], "in_r²SCAN": {"bader_charge_without_and_with_the_hole_e": [-1.2, -0.72]}}, {"line": "C 1s", "atom": "C6", "which_is": "C bonded to 3 F and C", "atoms_like_it_with_itself": 1, "bond_lengths_ang": {"F": [1.34, 1.34, 1.34], "C": [1.52]}, "binding_energy_eV": {"r²SCAN": 299.11, "HSE06": 299.36, "RPBE": 298.69, "PBEsol": 298.89}, "shifts": [{"from": "free CH4's C bonded to 4 H", "eV": {"r²SCAN": 8.27, "HSE06": 8.52, "RPBE": 7.85, "PBEsol": 8.05}, "initial-state_part_in_r²SCAN_eV": 8.48, "final-state_part_in_r²SCAN_eV": -0.21}], "in_r²SCAN": {"bader_charge_without_and_with_the_hole_e": [1.9, 0.87]}}, {"line": "F 1s", "atom": "F7", "which_is": "F bonded to C", "atoms_like_it_with_itself": 3, "bond_lengths_ang": {"C": [1.34]}, "binding_energy_eV": {"r²SCAN": 694.52, "HSE06": 694.55, "RPBE": 694.3, "PBEsol": 694.49}, "shifts": [{"from": "free HF's F bonded to H", "eV": {"r²SCAN": 0.22, "HSE06": 0.24, "RPBE": -0.01, "PBEsol": 0.18}, "initial-state_part_in_r²SCAN_eV": 1.8, "final-state_part_in_r²SCAN_eV": -1.58}], "in_r²SCAN": {"bader_charge_without_and_with_the_hole_e": [-0.65, 0.08], "range_of_the_like_atoms'_initial-state_shifts_from_this_one_eV": [-0.01, 0.11]}}, {"line": "C 1s", "atom": "C8", "which_is": "C bonded to 3 F and C", "atoms_like_it_with_itself": 1, "bond_lengths_ang": {"F": [1.32, 1.34, 1.35], "C": [1.54]}, "binding_energy_eV": {"r²SCAN": 298.76, "HSE06": 299.05, "RPBE": 298.33, "PBEsol": 298.55}, "shifts": [{"from": "free CH4's C bonded to 4 H", "eV": {"r²SCAN": 7.92, "HSE06": 8.21, "RPBE": 7.49, "PBEsol": 7.71}, "initial-state_part_in_r²SCAN_eV": 8.19, "final-state_part_in_r²SCAN_eV": -0.27}], "in_r²SCAN": {"bader_charge_without_and_with_the_hole_e": [1.86, 0.92]}}, {"line": "F 1s", "atom": "F9", "which_is": "F bonded to C", "atoms_like_it_with_itself": 3, "bond_lengths_ang": {"C": [1.35]}, "binding_energy_eV": {"r²SCAN": 694.42, "HSE06": 694.48, "RPBE": 694.18, "PBEsol": 694.38}, "shifts": [{"from": "free HF's F bonded to H", "eV": {"r²SCAN": 0.11, "HSE06": 0.17, "RPBE": -0.13, "PBEsol": 0.07}, "initial-state_part_in_r²SCAN_eV": 1.73, "final-state_part_in_r²SCAN_eV": -1.62}], "in_r²SCAN": {"bader_charge_without_and_with_the_hole_e": [-0.65, 0.08]}}], "agreement_of_the_functionals": {"shifts_whose_sign_they_agree_on": 7, "shifts_whose_sign_they_disagree_on": 1, "other_shifts_within_0.1_eV_of_zero_in_one_or_more": 1, "their_mean_span": "0.42 eV, or 14% of the shifts' mean size"}, "structure": {"about": "In Å. The atoms with lines are numbered.", "atoms": ["O1 0.00 0.00 0.00", "C2 0.05 -1.17 0.40", "C3 -1.07 -1.91 0.87", "C4 -2.28 -1.27 0.88", "O5 -2.47 -0.04 0.49", "C6 -3.56 -1.94 1.36", "F7 -4.47 -1.96 0.38", "C8 1.41 -1.89 0.40", "F9 1.74 -2.25 1.65", "F -3.33 -3.20 1.76", "F -4.08 -1.26 2.39", "F 1.33 -3.02 -0.34", "F 2.38 -1.13 -0.10", "H -0.98 -2.93 1.21", "H -1.56 0.29 0.20"]}, "run_times": ["the ground state of a molecule in VASP, in PBEsol and then RPBE and then r²SCAN and then HSE06 (15 atoms): 242 s on 16 vCPUs (AMD EPYC).", "a core hole of a molecule in VASP, in PBEsol and then RPBE and then r²SCAN and then HSE06, 9 runs (15 atoms): 179 to 285 s each on 16 vCPUs (AMD EPYC, Intel Xeon)."]}